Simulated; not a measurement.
{"formula": "Na3Ni2CoO6", "space_group": "C2/m", "property": "magnetic ground state among collinear orders", "method": {"name": "r²SCAN+U (U = 2.4 eV on Ni and 2.3 eV on Co)", "program": "dft", "known_error": "On oxides and halides with a U in our tests, it told rightly whether a magnet has a net moment or is an antiferromagnet in 158 of 184, missed measured ordered moments by 0.3 μB on average, and gave an order to 10 of 11 that really have none. Its competing phases and elements may have used any of our builds. Put on one zero, their energies agreed within 0.13 meV per atom in nine of ten, but about one magnetic run in fifty ended in another state."}, "notes": ["The moments are spins alone, and a site's is that within a sphere whose radius is about 0.4 of its atom's shortest bond.", "A label such as O1 counts that element's sites, in the structure's order.", "In our tests on oxides, the gap in r²SCAN with a U missed measured ones by 0.5 eV on average, and was about as often too wide as too narrow."], "caution": "Some of these results are doubtful; see the notes after them.", "values": {"magnetic_order": "antiferromagnetic", "kind_of_order_is_decided_in_this_method": false, "net_moment_μB_per_formula_unit": 0.0, "site_moments_μB": {"Ni": [1.45, -1.45], "Co": [1.01, -1.01], "O1": [0.07, -0.07], "O2": [0.09, -0.09]}, "list_of_orders": [{"order": "spins opposed in none of the Co–Ni pairs at 2.91 Å, 2/3 of the Ni–Ni pairs at 2.96 Å and all at 5.46 Å", "energy_meV_per_magnetic_atom": -11.5}, {"order": "spins opposed in none of the Co–Ni pairs at 2.91 Å, 2/3 of the Ni–Ni pairs at 2.96 Å and none at 5.46 Å", "energy_meV_per_magnetic_atom": -10.9}, {"order": "Co opposed to Ni (spins opposed in all of the Co–Ni pairs at 2.91 Å, none of the Ni–Ni pairs at 2.96 Å and none at 5.46 Å)", "energy_meV_per_magnetic_atom": -9.1}, {"order": "the ground state's order (spins opposed in all of the Co–Ni pairs at 2.91 Å, 2/3 of the Ni–Ni pairs at 2.96 Å and none at 5.46 Å)", "energy_meV_per_magnetic_atom": -8.9}, {"order": "parallel spins", "energy_meV_per_magnetic_atom": 0}]}, "structure": {"cell": {"a": 5.202, "b": 8.719, "c": 5.513, "beta": 108.95}, "sites": [["Na", "2a", 0, 0, 0], ["Na", "4g", 0, 0.3312, 0], ["Ni", "4h", 0, 0.1674, 0.5], ["Co", "2d", 0, 0.5, 0.5], ["O", "4i", 0.2448, 0, 0.6921], ["O", "8j", 0.2177, 0.3425, 0.6979]], "relaxed_in": "r²SCAN+U (U = 2.4 eV on Ni and 2.3 eV on Co)", "starting_structure": "a calculated one from the Alexandria database"}, "ground_state": {"method": "r²SCAN+U", "program": "dft", "energy_above_hull_meV_per_atom": 34}, "notes_on_the_results": {"notes": ["A like structure relaxes to a lower minimum, which may have another magnetic order, so the kind of order isn't decided.", "By their coarse meshes of k-points, the list's energies can be several meV off.", "Another structure of this formula, one built by analogy with a form of Na₃Ni₂RhO₆, in space group C2/m, which starts out like the crystal and relaxes to a lower minimum that is 2% smaller in volume, lies 23 meV per atom below the crystal.", "The magnetic order is undecided, since the lowest states are too close to rank with confidence. One of them has a net moment of 2.0 μB per formula unit, and the values are for another. Spins are opposed in all of the Co–Ni pairs at 2.90 Å and in none of the Ni–Ni pairs at 2.92 Å.", "This is the lowest state found from 20 collinear starts. The list's distances and energies, per Ni or Co atom, are from rougher runs with fewer k-points, on the structure relaxed from parallel spins. With the two compared states relaxed and with the full k-points, this state lies 13.5 meV per Ni or Co atom below parallel spins. The order that is lowest in the list ends 0.6 meV per Ni or Co atom above this one. The list leaves out further states, from −8.6 up.", "The electrons with a U may settle in several states, and this is the lowest that a search found in this cell. A run that starts from free atoms' orbitals, with high parallel spins, ends instead in an insulator with moments of 2.2 μB. That lies 47 meV per atom above the lowest state that a search of the orbitals finds, with both on a starting guess that a learned potential had relaxed and DFT hadn't."]}}